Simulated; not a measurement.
{"formula": "C6H12Cl2CuN4O4", "space_group": "P2_1/c", "property": "orbital make-up of the electronic states", "method": {"name": "r²SCAN+rVV10, with Löwdin's projections of the states", "program": "our DFT code", "known_error": "In our tests on 61 crystals, our DFT code and VASP agreed within 0.05 eV on a centre and 1 point on a share nine times in ten, but another choice of orbitals often changes a share by 10 to 60% of itself, and typically moves a centre by 0.1 eV, or by 0.3 for an early metal's d and 0.7 for a metal's p."}, "notes": ["Our DFT code projects the states on free atoms' orbitals, made orthogonal by Löwdin's method, and our own script averages over energy, so counts and shares are approximate.", "A shell's centre is the mean energy of the middle 80% of its filled states, over all its element's atoms, and its marks are the means around their 10% and 90% points. Its count includes its share of the bonds, so a formally empty shell has one too.", "Energies are from the valence-band top, and states are counted down to −12 eV. A shell may have gaps between its marks, so its centre is a mean and needn't be a level. Weight in a distant band can pull a mark far out, and the centre too.", "The shares of the highest filled and the lowest empty state are means over any states that are degenerate with them. Those within 0.3 eV can differ, since a flatter band nearby can outweigh that state.", "The rest of the states lies in shells that aren't named, such as most elements' outer s, or in no orbital, as between the atoms. Most metals' empty p shells aren't projected on, so their neighbours' counts and shares take in part of that weight.", "The remaining notes are on the crystal's structure and ground state.", "r²SCAN binds monovalent Cu in oxides too weakly against divalent Cu and the metal, by about 0.1 eV for each Cu atom in our test against measurement. So it makes Cu₂O unstable against CuO and Cu, though the real one is stable. r²SCAN binds monovalent Cu in halides too weakly against divalent Cu and the metal, by 0.3 to 0.5 eV for each Cu atom in our tests against measurement. So it makes the real CuCl, CuBr and CuI unstable, and halides with less Cu too stable.", "Without a U, the gap in r²SCAN+rVV10 of a compound with moments on an open d shell can be several times too narrow.", "r²SCAN+rVV10 can choose the wrong magnetic order, or give one to a crystal that really has none."], "caution": "Some of these results are doubtful; see the notes after them.", "values": {"filled_shells": {"Cu 3d": {"electrons_per_atom": 9.2, "centre_eV": -2.2, "lower_mark_eV": -4.5, "upper_mark_eV": -0.6}, "C 2p": {"electrons_per_atom": 2.2, "centre_eV": -6.44, "lower_mark_eV": -9.5, "upper_mark_eV": -3.4}, "O 2p": {"electrons_per_atom": 4.7, "centre_eV": -4.56, "lower_mark_eV": -8.5, "upper_mark_eV": -1.6}, "N 2p": {"electrons_per_atom": 4.1, "centre_eV": -6.14, "lower_mark_eV": -10.4, "upper_mark_eV": -1.7}, "H 1s": {"electrons_per_atom": 0.5, "centre_eV": -7.28, "lower_mark_eV": -10.4, "upper_mark_eV": -4.0}, "Cl 3p": {"electrons_per_atom": 5.7, "centre_eV": -1.33, "lower_mark_eV": -2.4, "upper_mark_eV": -0.8}}, "shares_within_0.3_eV_of_the_valence_band_top_percent": {"Cu 3d": 50, "Cl 3p": 39, "O 2p": 7, "N 2p": 1, "C 2p": 1, "the rest": 2}, "shares_within_0.3_eV_of_the_conduction_band_bottom_percent": {"Cu 3d": 66, "O 2p": 24, "C 2p": 2, "N 2p": 1, "the rest": 5}, "shares_of_the_highest_filled_state_percent": {"Cu 3d": 48, "Cl 3p": 40, "O 2p": 8, "N 2p": 1, "the rest": 2}, "shares_of_the_lowest_empty_state_percent": {"Cu 3d": 66, "O 2p": 24, "C 2p": 2, "N 2p": 1, "H 1s": 1, "the rest": 6}, "other_spins_edge_below_the_valence_band_top_eV": 0.37, "other_spins_edge_above_the_conduction_band_bottom_eV": 2.31, "top_and_bottom_have_opposite_spins": false}, "structure": {"cell": {"a": 8.265, "b": 7.292, "c": 10.769, "beta": 119.3}, "sites": [["Cu", "2a", 0, 0, 0], ["C", "4e", 0.166, 0.1748, 0.4576], ["C", "4e", 0.2162, 0.0278, 0.8603], ["C", "4e", 0.2991, 0.2025, 0.9404], ["O", "4e", 0.0515, 0.238, 0.4922], ["O", "4e", 0.1012, 0.5669, 0.3771], ["N", "4e", 0.1809, -0.0023, 0.443], ["N", "4e", 0.2757, 0.5267, 0.273], ["H", "4e", 0.0973, 0.5921, 0.9578], ["H", "4e", 0.2571, 0.5464, 0.8977], ["H", "4e", 0.2493, 0.6574, 0.2336], ["H", "4e", 0.3712, 0.2227, 0.3943], ["H", "4e", 0.3801, 0.0403, 0.7669], ["H", "4e", 0.4005, 0.1618, 0.0497], ["Cl", "4e", 0.3491, 0.5591, 0.731]], "relaxed_in": "r²SCAN+rVV10", "starting_structure": "a measured one from the Crystallography Open Database"}, "ground_state": {"method": "r²SCAN+rVV10", "program": "our DFT code", "energy_above_hull_meV_per_atom": 103, "magnetic_order": "ferromagnetic", "kind_of_order_is_decided_in_this_method": false}, "notes_on_the_results": {"notes": ["What a shell has below the lowest energy that is counted, as in the 2s bands of N, O and F, is left out, so its count can be short. That limit may run through a band here, so the marks and centres of N 2p and H 1s may depend on it.", "The remaining notes are on the crystal's structure and ground state.", "The magnetic order is undecided, since the lowest states are too close to rank with confidence."]}, "run_times": {"this_property": ["Our DFT code, r²SCAN+rVV10 single point with density of states (58 atoms, 48 k-points, 336-point k-mesh for the density of states, spin-polarised): 5.2 min on 16 vCPUs (Intel Xeon)."]}}